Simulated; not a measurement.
{"formula": "MgMn2(BO3)2", "space_group": "R3", "property": "band gap", "method": {"name": "HSE06, without phonons or spin–orbit coupling", "program": "dft"}, "notes": ["The least direct gap is taken within one spin.", "HSE06's band edges were sought on its k-mesh, at points where the ground state's bands lie at or near their edges, and where its own levels pointed to a narrower gap. So a place that symmetry doesn't fix is usually taken from those bands, and is only rough.", "Excitations within a partly filled d shell can absorb light far below this gap.", "Coordinates of k are in the reciprocal axes of the conventional cell.", "The remaining notes are on the crystal's structure and ground state.", "r²SCAN+U can choose the wrong magnetic order, or give one to a crystal that really has none."], "caution": "The crystal's structure or ground state is in some doubt; see the notes after the results.", "structure": {"cell": {"a": 4.849, "c": 16.235}, "sites": [["Mg", "3a", 0, 0, 0], ["Mn", "3a", 0, 0, 0.1891], ["Mn", "3a", 0, 0, 0.3767], ["B", "3a", 0, 0, 0.6059], ["B", "3a", 0, 0, 0.766], ["O", "9b", 0.0288, 0.6236, 0.4301], ["O", "9b", 0.0553, 0.373, 0.2746]], "relaxed_in": "r²SCAN+U (U = 1.7 eV on Mn)", "starting_structure": "a calculated one from the Materials Project"}, "values": {"band_gap_eV": 4.46, "gap_type": "between opposite spins", "valence_top_at": "near k = (0, 0, 0.28)", "conduction_bottom_at": "Γ", "least_direct_gap_eV": 4.73, "least_direct_gap_at": "Γ", "sizes_of_the_largest_moments_within_atomic_spheres_μB": {"Mn": 4.29}}, "ground_state": {"method": "r²SCAN+U", "program": "dft", "energy_above_hull_meV_per_atom": 37, "band_gap_eV": 3.46, "magnetic_order": "ferrimagnetic"}, "notes_on_the_results": {"notes": ["The valence top is in the spin of the negative moments, and the conduction bottom in the other.", "At their nearest, the two edges' k-points lie 0.11 Å⁻¹ apart.", "The remaining notes are on the crystal's structure and ground state.", "The crystal's relaxation moved far from the starting structure.", "The crystal's relaxation began in space group P1 with 11 atoms in the primitive cell, and ended within 0.03 Å of the higher symmetry of space group R3."], "on_the_method": {"known_error": "We have no test on such salts of divalent manganese, and in our tests on ten ionic halides without moments, to which it gave 4 to 6 eV, HSE06 was 1.1 to 2.6 eV narrower than the measured band gap."}}, "run_times": {"this_property": ["HSE06 single point with band energies (11 atoms, 48 k-points, bands at 6 k-points, spin-polarised): 32 s on 16 vCPUs (AMD EPYC)."]}}